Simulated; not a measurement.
{"formula": "MgZr2Al2", "space_group": "P4/mbm", "property": "relaxed structure and formation energy", "method": {"name": "r²SCAN", "program": "dft", "known_error": "On alloys and other crystals with few anions or none in our tests, it missed measured formation enthalpies by 0.05 eV per atom and volumes by 1.5% on average. Its competing phases and elements may have used any of our builds. Put on one zero, their energies agreed within 0.13 meV per atom in nine of ten, but about one magnetic run in fifty ended in another state."}, "notes": ["A learned potential took the relaxation's first steps, and DFT finished it. No distortion of lower symmetry was looked for, except any that an order of spins or orbitals brings, so the crystal may be unstable against one.", "The hull is built from a list of measured and predicted phases of these elements, in the same method. Most of those were relaxed by a learned potential and then loosely by DFT, which in a few left the potential's cell as it was.", "In our tests the cohesive energies of 22 transition metals missed by 0.4 eV per atom on average, and a compound carries its elements' errors in proportion.", "The states at the Fermi level are averaged over about 0.1 eV.", "The formation energy is relative to hcp Mg, ω-Zr (lower in r²SCAN than its usual form) and fcc Al.", "Our list of phases has no other structure of this formula, so none was compared."], "values": {"formation_energy_eV_per_atom": -0.357, "energy_above_hull_meV_per_atom": 77, "cohesive_energy_eV_per_atom": 4.41, "band_gap_eV": 0.0, "states_at_fermi_level_per_eV_per_atom": 0.26, "unenhanced_sommerfeld_coefficient_mJ_per_K2_per_mol_of_atoms": 0.62, "density_g_per_cm3": 4.29, "volume_Å3_per_atom": 20.19, "magnetic_order": "none", "dimensions_of_bonding": 3, "is_polar": false, "nearest_neighbours_Å": {"Al–Al": 2.52, "Zr–Al": 2.82, "Mg–Al": 2.91}, "neighbours": {"Mg": "4 Al at 2.91 Å and 8 Zr at 3.29 Å", "Zr": "6 Al (2 at 2.82 and 4 at 2.91 Å), 4 Mg at 3.29 Å and 1 Zr at 3.64 Å", "Al": "1 Al at 2.52 Å, 6 Zr (2 at 2.82 and 4 at 2.91 Å) and 2 Mg at 2.91 Å"}, "shortest_distances_of_other_pairs_Å": {"Mg–Mg": 3.77}, "lowest_mixture_of_other_formulas": [{"formula": "Zr6Al7", "space_group": "R-3m", "share_of_atoms": 0.52, "formation_energy_eV_per_atom": -0.558, "structure_is_by_analogy": true}, {"formula": "Zr4Al3", "space_group": "P6/mmm", "share_of_atoms": 0.28, "formation_energy_eV_per_atom": -0.512, "structure_is_from": "the Materials Project"}, {"formula": "Mg", "share_of_atoms": 0.2}], "energy_above_that_mixture_meV_per_atom": 77}, "structure": {"cell": {"a": 7.313, "c": 3.775}, "sites": [["Mg", "2a", 0, 0, 0], ["Zr", "4h", 0.176, 0.676, 0.5], ["Al", "4g", 0.3782, 0.8782, 0]], "relaxed_in": "r²SCAN", "before_relaxation": {"source": "a calculated one from the Alexandria database", "space_group": "P4/mbm", "cell": {"a": 7.318, "c": 3.794}, "sites": [["Mg", "2a", 0, 0, 0], ["Zr", "4h", 0.1756, 0.6756, 0.5], ["Al", "4g", 0.3777, 0.8777, 0]]}}, "notes_on_the_results": {"notes": ["No lower state came from starting with parallel spins.", "It has no gap, as the valence and conduction bands overlap, by at least 0.47 eV."]}, "run_times": {"relaxation_and_ground_state": ["The learned potential PET-MAD, first guess at the structure, which DFT may not use (10 atoms): 12 s on 4 vCPUs (AMD EPYC).", "r²SCAN single point, 5 runs (10 atoms): from 6 s (160 k-points, light settings) to 20 s (448 k-points) on 4 vCPUs, summing to 64 s.", "r²SCAN relaxation (10 atoms, 180 k-points, 4 steps): 18 s on 4 vCPUs (Intel Xeon).", "r²SCAN single point with band energies, 2 runs (10 atoms, 216 k-points): 9 s (bands at 376 k-points) and 12 s (bands at 127 k-points) on 16 vCPUs (AMD EPYC).", "r²SCAN single point with band energies, 2 runs (10 atoms, 216 k-points): 9 s (bands at 11 k-points) and 12 s (bands at 25 k-points) on 4 vCPUs.", "Together these used 13 vCPU-minutes."]}}